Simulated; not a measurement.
{"formula": "SnV2WO8", "space_group": "Cmmm", "property": "magnetic ground state among collinear orders", "method": {"name": "r²SCAN+U (U = 1 eV on V and 3 eV on W)", "program": "dft", "known_error": "On oxides and halides with a U in our tests, it told rightly whether a magnet has a net moment or is an antiferromagnet in 158 of 184, missed measured ordered moments by 0.3 μB on average, and gave an order to 10 of 11 that really have none."}, "notes": ["The moments are spins alone, and a site's is that within a sphere whose radius is about 0.4 of its atom's shortest bond.", "The values with spin–orbit coupling rest on a further run, with no atom moved and the spins started along c. All the others leave it out.", "In our tests on oxides, the gap in r²SCAN with a U missed measured ones by 0.5 eV on average, and was about as often too wide as too narrow."], "caution": "Some of these results are doubtful; see the notes after them.", "structure": {"cell": {"a": 6.482, "b": 6.604, "c": 6.205}, "sites": [["Sn", "2a", 0, 0, 0], ["V", "4l", 0, 0.5, 0.2509], ["W", "2d", 0, 0, 0.5], ["O", "4g", 0.3065, 0, 0], ["O", "4h", 0.2931, 0, 0.5], ["O", "8n", 0, 0.197, 0.269]], "relaxed_in": "r²SCAN+U (U = 1 eV on V and 3 eV on W)", "starting_structure": "a calculated one from the Alexandria database"}, "values": {"magnetic_order": "antiferromagnetic", "kind_of_order_is_decided_in_this_method": true, "net_moment_μB_per_formula_unit": 0.0, "site_moments_μB": {"V": [1.51, -1.51]}, "with_spin_orbit": {"sizes_of_spin_moments_μB": {"V": 1.51}}, "without_it_on_the_same_k_points": {"sizes_of_spin_moments_μB": {"V": 1.51}}, "list_of_orders": [{"order": "the ground state's order (spins opposed in all of the V–V pairs at 3.11 Å, all at 3.12 Å and all at 4.61 Å)", "energy_meV_per_magnetic_atom": -6.7}, {"order": "spins opposed in all of the V–V pairs at 3.11 Å, all at 3.12 Å and half at 4.61 Å", "energy_meV_per_magnetic_atom": -4.8}, {"order": "spins opposed in all of the V–V pairs at 3.11 Å, all at 3.12 Å and none at 4.61 Å", "energy_meV_per_magnetic_atom": -4.4}, {"order": "spins opposed in all of the V–V pairs at 3.11 Å, none at 3.12 Å and all at 4.61 Å", "energy_meV_per_magnetic_atom": -4.2}, {"order": "parallel spins", "energy_meV_per_magnetic_atom": 0}]}, "ground_state": {"method": "r²SCAN+U", "program": "dft", "energy_above_hull_meV_per_atom": 63}, "notes_on_the_results": {"notes": ["By their coarse meshes of k-points, the list's energies can be several meV off.", "Spins are opposed in all of the V–V pairs at 3.09 Å and in all at 3.11 Å. The spins form alternating (011) layers, 2.3 Å apart.", "This is the lowest state found from 13 collinear starts. The list's distances and energies, per V, are from rougher runs with fewer k-points, on the structure relaxed from parallel spins. With the two compared states relaxed and with the full k-points, this state lies 9.3 meV per V below parallel spins. The list leaves out further states, from −3.3 up. In the list, the state at 0 is a metal.", "The electrons with a U may settle in several states, and this is the lowest that a search found in this cell. A run that starts from free atoms' orbitals, with high parallel spins, ends instead in a metal. Before DFT's relaxation, which may have begun from a structure that a learned potential had relaxed, that lies 31 meV per atom above the lowest state that a search of the orbitals finds."]}}